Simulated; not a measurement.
{"formula": "Y4Zr3O12", "space_group": "P-1", "property": "surface energy and band edges", "of": {"face": "(2 1 -3)", "termination": "Y2ZrO6, with Zr at 0.19 Å beneath it as cut"}, "method": {"name": "r²SCAN on a slab, with HSE06 for the band edges that are marked so", "program": "dft", "known_error": "In our tests on ten faces, ionisation energies were on average 0.4 eV off in HSE06 and 0.8 in r²SCAN, and up to 1.1 and 1.7 too low (MgO), and seven faces' affinities 0.3 and 0.4 eV off on average, and up to 0.9 and 1.2; the surface energy is untested."}, "notes": ["The band edges are the crystal's own, and leave out the face's states in the gap.", "The cut breaks 8.8 Y–O (2.22 to 2.54 Å) and 7.4 Zr–O (2.06 to 2.21 Å) bonds per nm², for the two new faces together.", "The slab is bare and stoichiometric. A learned potential (PET-OMat) chose its cut and starting positions, from which r²SCAN relaxed it, with its middle held. A reconstruction may have been missed.", "The remaining notes are on the crystal's structure and ground state.", "The gap in r²SCAN is typically 20 to 30% too narrow, by our tests."], "caution": "Some of these results are doubtful; see the notes after them.", "structure": {"cell": {"a": 6.318, "b": 6.37, "c": 6.552, "alpha": 99.88, "beta": 98.48, "gamma": 99.61}, "sites": [["Y", "2i", 0.3027, 0.1345, 0.6097], ["Y", "2i", 0.3871, 0.6996, 0.8659], ["Zr", "1a", 0, 0, 0], ["Zr", "2i", 0.1518, 0.6025, 0.3301], ["O", "2i", 0.0224, 0.6788, 0.8823], ["O", "2i", 0.0787, 0.9126, 0.3046], ["O", "2i", 0.1716, 0.4303, 0.5746], ["O", "2i", 0.3138, 0.0662, 0.9406], ["O", "2i", 0.4114, 0.8115, 0.5657], ["O", "2i", 0.4137, 0.5837, 0.1795]], "relaxed_in": "r²SCAN", "starting_structure": "a calculated one from the Materials Project", "slab": {"atoms": 171, "thickness_A": 16.7, "surface_cell": {"a": 9.13, "b": 15.14, "gamma": 101.0}}}, "values": {"surface_energy_J_per_m2": 1.36, "ionisation_energy_eV": 5.83, "electron_affinity_eV": 1.12, "ionisation_energy_hse06_eV": 6.53, "electron_affinity_hse06_eV": 0.7, "gap_at_face_eV": 4.24, "filled_surface_states_above_valence_top_eV": 0.36, "empty_surface_states_below_conduction_bottom_eV": 0.11, "tensile_surface_stress_averaged_over_directions_N_per_m": 1.2, "outer_atoms_move_out_from_slab_middle_A": {"O": {"least": -0.17, "greatest": 0.49}, "Zr": -0.37, "Y": -0.25}}, "ground_state": {"method": "r²SCAN", "program": "dft", "energy_above_hull_meV_per_atom": 0, "magnetic_order": "none"}, "notes_on_the_results": {"notes": ["Relaxing forms new Zr–O bonds of 2.10 Å in place of severed ones.", "It moves O atoms by up to 2.1 Å, so the values are of a face that has rearranged, and may no longer end as it was cut.", "The lowest of the face's empty states lies only 1.23 eV under the vacuum level, and so may reach well outside the face."]}, "run_times": {"this_property": ["The learned potential PET-OMat, first guess at the structure, which DFT may not use (19 atoms): 9 s on 4 vCPUs (Intel Xeon).", "The learned potential PET-OMat, screening and relaxations of candidate slabs, 4 runs (at most 128 atoms): from 45 s (1 face) to 9.6 min (21 faces) on 16 vCPUs (Intel Xeon), summing to 14 min.", "r²SCAN relaxation in a fixed cell, 6 runs (cell with vacuum): from 45 s (76 atoms, 6 k-points, 6 steps) to 2.0 min (171 atoms, 4 k-points, 7 steps) on 16 vCPUs, summing to 6.8 min.", "r²SCAN single point, 10 runs: from 8 s (19 atoms, 78 k-points) to 76 s (171 atoms, 6 k-points, cell with vacuum) on 16 vCPUs (AMD EPYC), summing to 5.7 min.", "r²SCAN single point, 2 runs (19 atoms): 11 s (64 k-points) and 11 s (56 k-points) on 4 vCPUs (AMD EPYC).", "r²SCAN single point with band energies, 3 runs (cell with vacuum): from 83 s (114 atoms, 8 k-points, bands at 17 k-points) to 2.5 min (171 atoms, 6 k-points, bands at 14 k-points) on 16 vCPUs (AMD EPYC), summing to 6.2 min.", "r²SCAN single point with band energies, 2 runs (19 atoms, bands at 1 k-point): 7 s (3×3×3 k-mesh) and 9 s (36 k-points) on 4 vCPUs (AMD EPYC).", "HSE06 single point with band energies (19 atoms, 3×3×3 k-mesh, bands at 8 k-points): 33 s on 16 vCPUs (Intel Xeon).", "HSE06 single point (76 atoms, 2 k-points, cell with vacuum): 31 min on 16 vCPUs (AMD EPYC).", "HSE06 single point, 2 runs (114 atoms, 2 k-points, cell with vacuum): 41 to 51 min each on 32 vCPUs (Intel Xeon).", "Together these used 66 vCPU-hours.", "These runs were for 3 cuts of its faces together."]}}